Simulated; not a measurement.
{"formula": "C17H19ClN2O", "space_group": "P-1", "property": "electric field gradients and quadrupole couplings", "method": {"name": "r²SCAN+rVV10", "program": "dft", "known_error": "In our tests on 74 crystals, 83 quadrupole couplings of various elements lay typically 10% from the measured ones, and within 25% four times in five, though small ones can be far off."}, "notes": ["The gradients are for atoms at rest. Vzz is the tensor's principal value of largest size. A coupling is the size of eQVzz/h, for the isotope's tabulated quadrupole moment Q (Stone, IAEA, INDC(NDS)-0833, 2021). A site's number counts its element's sites in the structure's order.", "Our tests had no ²H, and no ¹⁴N in a molecule. Where water or a CH₃, NH₃ or NH₄ group turns, a measured coupling is an average, and can be far smaller."], "caution": "Some of these results are doubtful; see the notes after them.", "structure": {"cell": {"a": 6.848, "b": 9.167, "c": 12.255, "alpha": 95.59, "beta": 106.62, "gamma": 94.97}, "sites": [["C", "2i", 0.0221, 0.3034, 0.4913], ["C", "2i", 0.0173, 0.2521, 0.8405], ["C", "2i", 0.0356, 0.7025, 0.271], ["C", "2i", 0.0369, 0.8945, 0.1453], ["C", "2i", 0.1317, 0.8081, 0.3679], ["C", "2i", 0.14, 0.9972, 0.238], ["C", "2i", 0.1764, 0.7659, 0.4896], ["C", "2i", 0.1815, 0.951, 0.3475], ["C", "2i", 0.211, 0.1519, 0.2243], ["C", "2i", 0.2591, 0.9009, 0.5804], ["C", "2i", 0.2997, 0.5652, 0.0267], ["C", "2i", 0.3381, 0.657, 0.5089], ["C", "2i", 0.3595, 0.5184, 0.1355], ["C", "2i", 0.3649, 0.711, 0.0159], ["C", "2i", 0.4782, 0.6146, 0.2297], ["C", "2i", 0.4607, 0.2405, 0.7827], ["C", "2i", 0.483, 0.808, 0.1101], ["H", "2i", -0.0059, 0.9228, 0.0585], ["H", "2i", 0.0112, 0.6658, 0.5955], ["H", "2i", 0.088, 0.4886, 0.7973], ["H", "2i", 0.0908, 0.4017, 0.5518], ["H", "2i", 0.1341, 0.2238, 0.5006], ["H", "2i", 0.144, 0.1763, 0.137], ["H", "2i", 0.1506, 0.9829, 0.5715], ["H", "2i", 0.1711, 0.2335, 0.2831], ["H", "2i", 0.2561, 0.0337, 0.4204], ["H", "2i", 0.2871, 0.5568, 0.4478], ["H", "2i", 0.2814, 0.8661, 0.6655], ["H", "2i", 0.3099, 0.4056, 0.1434], ["H", "2i", 0.378, 0.1683, 0.2429], ["H", "2i", 0.3683, 0.6266, 0.5958], ["H", "2i", 0.4066, 0.954, 0.578], ["H", "2i", 0.3676, 0.1651, 0.7091], ["H", "2i", 0.4826, 0.7082, 0.5004], ["H", "2i", 0.4689, 0.0801, 0.9009], ["H", "2i", 0.4768, 0.4227, 0.6865], ["O", "2i", 0.0093, 0.4382, 0.7167], ["N", "2i", 0.1281, 0.342, 0.9398], ["N", "2i", 0.1798, 0.4749, 0.9278], ["Cl", "2i", 0.2969, 0.773, 0.8822]], "relaxed_in": "r²SCAN+rVV10", "starting_structure": "a measured one from the Crystallography Open Database"}, "values": {"sites": {"C1": {"Vzz_1e21_V_per_m2": 0.87, "asymmetry": 0.88}, "C2": {"Vzz_1e21_V_per_m2": -1.84, "asymmetry": 0.15}, "C3": {"Vzz_1e21_V_per_m2": -3.1, "asymmetry": 0.24}, "C4": {"Vzz_1e21_V_per_m2": 2.71, "asymmetry": 0.38}, "C5": {"Vzz_1e21_V_per_m2": 2.04, "asymmetry": 0.4}, "C6": {"Vzz_1e21_V_per_m2": 2.42, "asymmetry": 0.36}, "C7": {"Vzz_1e21_V_per_m2": 0.53, "asymmetry": 0.38}, "C8": {"Vzz_1e21_V_per_m2": 2.96, "asymmetry": 0.13}, "C9": {"Vzz_1e21_V_per_m2": 0.73, "asymmetry": 0.43}, "C10": {"Vzz_1e21_V_per_m2": 0.4, "asymmetry": 0.16}, "C11": {"Vzz_1e21_V_per_m2": -1.93, "asymmetry": 0.42}, "C12": {"Vzz_1e21_V_per_m2": 0.72, "asymmetry": 0.73}, "C13": {"Vzz_1e21_V_per_m2": 2.9, "asymmetry": 0.28}, "C14": {"Vzz_1e21_V_per_m2": -3.49, "asymmetry": 0.8}, "C15": {"Vzz_1e21_V_per_m2": 2.98, "asymmetry": 0.08}, "C16": {"Vzz_1e21_V_per_m2": 3.05, "asymmetry": 0.1}, "C17": {"Vzz_1e21_V_per_m2": 2.52, "asymmetry": 0.3}, "H1": {"Vzz_1e21_V_per_m2": 2.93, "asymmetry": 0.07, "isotope": "2H", "quadrupole_coupling_size_MHz": 0.202, "highest_NQR_line_MHz": 0.155}, "H2": {"Vzz_1e21_V_per_m2": 2.76, "asymmetry": 0.04, "isotope": "2H", "quadrupole_coupling_size_MHz": 0.191, "highest_NQR_line_MHz": 0.145}, "H3": {"Vzz_1e21_V_per_m2": 2.01, "asymmetry": 0.26, "isotope": "2H", "quadrupole_coupling_size_MHz": 0.139, "highest_NQR_line_MHz": 0.113}, "H4": {"Vzz_1e21_V_per_m2": 2.83, "asymmetry": 0.02, "isotope": "2H", "quadrupole_coupling_size_MHz": 0.196, "highest_NQR_line_MHz": 0.147}, "H5": {"Vzz_1e21_V_per_m2": 2.83, "asymmetry": 0.03, "isotope": "2H", "quadrupole_coupling_size_MHz": 0.196, "highest_NQR_line_MHz": 0.148}, "H6": {"Vzz_1e21_V_per_m2": 2.78, "asymmetry": 0.05, "isotope": "2H", "quadrupole_coupling_size_MHz": 0.192, "highest_NQR_line_MHz": 0.147}, "H7": {"Vzz_1e21_V_per_m2": 2.77, "asymmetry": 0.03, "isotope": "2H", "quadrupole_coupling_size_MHz": 0.192, "highest_NQR_line_MHz": 0.145}, "H8": {"Vzz_1e21_V_per_m2": 2.79, "asymmetry": 0.03, "isotope": "2H", "quadrupole_coupling_size_MHz": 0.193, "highest_NQR_line_MHz": 0.146}, "H9": {"Vzz_1e21_V_per_m2": 2.89, "asymmetry": 0.06, "isotope": "2H", "quadrupole_coupling_size_MHz": 0.2, "highest_NQR_line_MHz": 0.153}, "H10": {"Vzz_1e21_V_per_m2": 2.8, "asymmetry": 0.01, "isotope": "2H", "quadrupole_coupling_size_MHz": 0.193, "highest_NQR_line_MHz": 0.146}, "H11": {"Vzz_1e21_V_per_m2": 2.81, "asymmetry": 0.03, "isotope": "2H", "quadrupole_coupling_size_MHz": 0.194, "highest_NQR_line_MHz": 0.147}, "H12": {"Vzz_1e21_V_per_m2": 2.89, "asymmetry": 0.05, "isotope": "2H", "quadrupole_coupling_size_MHz": 0.2, "highest_NQR_line_MHz": 0.152}, "H13": {"Vzz_1e21_V_per_m2": 2.79, "asymmetry": 0.03, "isotope": "2H", "quadrupole_coupling_size_MHz": 0.193, "highest_NQR_line_MHz": 0.146}, "H14": {"Vzz_1e21_V_per_m2": 2.78, "asymmetry": 0.03, "isotope": "2H", "quadrupole_coupling_size_MHz": 0.192, "highest_NQR_line_MHz": 0.146}, "H15": {"Vzz_1e21_V_per_m2": 2.78, "asymmetry": 0.02, "isotope": "2H", "quadrupole_coupling_size_MHz": 0.192, "highest_NQR_line_MHz": 0.145}, "H16": {"Vzz_1e21_V_per_m2": 2.91, "asymmetry": 0.06, "isotope": "2H", "quadrupole_coupling_size_MHz": 0.201, "highest_NQR_line_MHz": 0.154}, "H17": {"Vzz_1e21_V_per_m2": 2.8, "asymmetry": 0.03, "isotope": "2H", "quadrupole_coupling_size_MHz": 0.193, "highest_NQR_line_MHz": 0.146}, "H18": {"Vzz_1e21_V_per_m2": 2.86, "asymmetry": 0.07, "isotope": "2H", "quadrupole_coupling_size_MHz": 0.198, "highest_NQR_line_MHz": 0.152}, "H19": {"Vzz_1e21_V_per_m2": 2.9, "asymmetry": 0.06, "isotope": "2H", "quadrupole_coupling_size_MHz": 0.2, "highest_NQR_line_MHz": 0.153}, "O": {"Vzz_1e21_V_per_m2": 13.0, "asymmetry": 0.25, "isotope": "17O", "quadrupole_coupling_size_MHz": 8.05, "highest_NQR_line_MHz": 2.38}, "N1": {"Vzz_1e21_V_per_m2": -11.2, "asymmetry": 0.29, "isotope": "14N", "quadrupole_coupling_size_MHz": 5.54, "highest_NQR_line_MHz": 4.55}, "N2": {"Vzz_1e21_V_per_m2": -8.44, "asymmetry": 0.07, "isotope": "14N", "quadrupole_coupling_size_MHz": 4.17, "highest_NQR_line_MHz": 3.2}, "Cl": {"Vzz_1e21_V_per_m2": 34.9, "asymmetry": 0.13, "Vzz_axis": "towards a neighbouring C", "isotope": "35Cl", "quadrupole_coupling_size_MHz": 68.9, "highest_NQR_line_MHz": 34.5}}}, "ground_state": {"method": "r²SCAN+rVV10", "program": "dft", "energy_above_hull_meV_per_atom": 214, "magnetic_order": "none"}, "notes_on_the_results": {"notes": ["By Löwdin's projections, Cl's p orbital along the axis of Vzz holds 1.28 electrons, and the two across it 1.93 each on average. These counts move charge from anions to cations, so they compare only between sites with like neighbours, and to about 0.03 electron. In our tests such counts followed large changes of a gradient, but not always those of about 10%.", "Where the asymmetry is near 1, Vzz's sign and axis say little.", "The remaining notes are on the crystal's structure and ground state.", "Its volume ends 8% smaller than in the measured structure from which it began. The calculation leaves out thermal and zero-point expansion.", "In our tests on crystals of molecules, so narrow a gap in r²SCAN+rVV10 was typically 25 to 40% narrower than HSE06's, which may itself be too narrow."]}, "run_times": {"this_property": ["r²SCAN+rVV10 single point with electric field gradients (80 atoms, 60 k-points): 29 s on 16 vCPUs (AMD EPYC).", "r²SCAN+rVV10 single point (80 atoms, 60 k-points): 49 s on 16 vCPUs (AMD EPYC).", "Together these used 21 vCPU-minutes."]}}